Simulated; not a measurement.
{"formula": "InAlN2", "space_group": "Pmc2_1", "property": "vacancy", "of": {"defect": "In vacancy", "charge": 0}, "method": {"name": "r²SCAN supercell, relaxed in a fixed cell", "program": "dft", "known_error": "In 25 pure metals the vacancy's energy was 0.3 eV from the measured one on average and up to 1.1 eV off, and five vacancies other than O's in compounds with a gap were 0.2 to 1.1 eV too low; no alloy or metallic compound was checked, and of magnetic compounds only two oxides, whose O vacancies were 0.3 and 0.9 eV too high."}, "notes": ["It is in a supercell of 64 atoms that repeats every 10.3 Å.", "In the compound the chemical potential of In is at most its element's, and wherever it is lower, the vacancy costs less by as much.", "Only the neutral defect was calculated, though in a crystal with a gap a charged one may cost less.", "The remaining notes are on the crystal's structure and ground state.", "The gap in r²SCAN is typically 20 to 30% too narrow, by our tests."], "caution": "Some of these results are doubtful; see the notes after them.", "values": {"formation_energy_with_its_atom_put_in_its_element_eV": 6.11, "the_same_with_no_atom_moved_eV": 6.6, "element_as": "tetragonal In (space group I4/mmm)", "change_of_net_moment_muB": 3.0}, "structure": {"cell": {"a": 3.294, "b": 5.771, "c": 5.372}, "sites": [["In", "2a", 0, 0.176, 0], ["Al", "2b", 0.5, 0.3394, 0.4984], ["N", "2a", 0, 0.1893, 0.5937], ["N", "2b", 0.5, 0.3659, 0.1484]], "relaxed_in": "r²SCAN", "starting_structure": "an ordered model of a disordered alloy, made by putting other elements into a structure from the Materials Project or the Crystallography Open Database and relaxing it with the learned potential PET-OMat"}, "ground_state": {"method": "r²SCAN", "program": "dft", "energy_above_hull_meV_per_atom": 39, "magnetic_order": "none"}, "notes_on_the_results": {"notes": ["Relaxing moves the nearest atoms: 4 N by 0.12 to 0.22 Å outwards.", "The crystal's gap in r²SCAN is 1.78 eV, and the vacancy leaves 1.0 electrons in it, about 0.3 eV above the valence band, and 3.0 empty states in it, about 1.1 eV above the valence band (from 0.8 to 1.4 eV in this cell).", "Many real oxides, nitrides and halides trap a hole on one or two anions beside a cation's vacancy, and a functional without exact exchange tends to spread it. So such a vacancy's empty levels may lie much deeper in the gap, and nothing here shows that it is a shallow acceptor.", "A learned potential (PET-OMat) gave DFT its first guess, and found no other low minimum by pushing the atoms around this vacancy. Four further starting structures for DFT had a new bond between two of the vacancy's anions. Those gave no clearly lower form. Also relaxed: the same site from a starting structure with bonded anions, 1.41 eV higher (its largest move is N's 1.01 Å, its shortest new contact is N–N at 1.39 Å and its highest filled level lies about 0.7 eV above the valence band); the same site from a starting structure with bonded anions, 1.96 eV higher (its largest move is N's 1.29 Å, its shortest new contact is N–N at 1.36 Å and its highest filled level lies about 1.2 eV above the valence band); the same site from a starting structure with bonded anions, 2.50 eV higher (its largest move is N's 1.62 Å, its shortest new contact is N–N at 1.44 Å and its highest filled level lies about 0.8 eV above the valence band).", "The remaining notes are on the crystal's structure and ground state.", "Another structure of this formula, one from the Materials Project in space group Pna2_1, lies 26 meV per atom below the crystal."]}, "run_times": {"this_property": ["The learned potential PET-OMat, relaxations of a supercell with a vacancy (63 atoms, 1 defect position): 67 s on 16 vCPUs (Intel Xeon).", "r²SCAN relaxation in a fixed cell, 11 runs (2×2×2 k-mesh): from 14 s (64 atoms, 5 steps) to 61 s (63 atoms, spin-polarised, 8 steps) on 16 vCPUs (AMD EPYC), summing to 7.1 min.", "r²SCAN single point, 14 runs (63 atoms, spin-polarised): from 22 s to 1.7 min (both of those: 2×2×2 k-mesh) on 16 vCPUs (AMD EPYC), summing to 8.0 min.", "r²SCAN single point, 2 runs (8 atoms): 5 s (64 k-points) and 9 s (216 k-points) on 4 vCPUs (AMD EPYC).", "Together these used 4.3 vCPU-hours.", "Its runs, timed or not, include those on the perfect crystal, but not any shared ones behind its element's energy."]}}